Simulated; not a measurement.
{"formula": "Ba3Sc2O6", "space_group": "I4/mmm", "property": "lattice thermal conductivity", "of": {"temperature_K": 600}, "method": {"name": "the phonons' Boltzmann equation with three-phonon, four-phonon and isotope scattering, and wave-like tunnelling between branches, on forces from r²SCAN", "program": "The DFT code, phono3py 4.13 and FourPhonon 1.3, with our own scripts for the force constants", "known_error": "In our test of r²SCAN near 300 K on 7 crystals with such strongly damped phonons, it was typically a factor of 1.4 from the measured value, and mostly too low."}, "notes": ["The crystal is taken as perfectly ordered, and any mixing of its elements on one kind of site, as in a solid solution, would usually lower the conductivity, and greatly if their masses differ widely.", "The conductivity is a mean over directions, for the perfect lattice as it is at 0 K, whether or not that survives to this temperature.", "The force constants were fitted to the forces in 80 randomly displaced supercells, with Born charges found by perturbation theory with r²SCAN.", "The strongest bonds set the cubic forces' share, which says little of a loosely held atom.", "The carriers' medians are weighted by the heat that each mode carries, and that of the free path needn't be the product of the other two. These medians follow whichever modes still carry the heat, so more scattering can raise them.", "Branches are counted from the lowest at each wavevector.", "The phonons' mesh has 726 wavevectors, and a listed mode's share of the heat is that of all its equivalent wavevectors together. The modes nearest Γ also stand for the longer waves that the mesh misses, so their shares, and those of the lowest frequencies, depend on the mesh. The four-phonon rates are sampled at random, so the lifetime and share of a mode that is scattered mostly that way can be far off.", "Tunnelling between branches is in the conductivity, and is left out of the shares of the heat and of the medians.", "The grains' walls are taken to scatter every phonon. The values by axis within one grain have the bulk crystal's tunnelling.", "An element's sites are numbered in the order in which the structure lists them.", "Wavevectors q are in the reciprocal axes of the conventional cell.", "The remaining notes are on the crystal's structure and ground state.", "The gap in r²SCAN is typically 20 to 30% too narrow, by our tests."], "caution": "Some of these results are doubtful; see the notes after them.", "values": {"conductivity_W_per_m_K": 2.4, "conductivity_by_axis_W_per_m_K": {"a": 2.6, "b": 2.6, "c": 1.9}, "isotopically_pure_conductivity_W_per_m_K": 2.4, "conductivity_in_100_nm_grains_W_per_m_K": 2.0, "conductivity_by_axis_within_one_100_nm_grain_W_per_m_K": {"a": 2.3, "b": 2.3, "c": 1.5}, "frequency_below_which_heat_is_carried_in_100_nm_grains_cm-1": {"50%": 75, "90%": 349}, "percent_of_heat_by_the_lowest_three_branches_in_100_nm_grains": 48, "lattice_thermal_diffusivity_mm2_per_s": 1.0, "isochoric_heat_capacity_MJ_per_m3_K": 2.36, "heat_carriers": {"median_free_path_nm": 7.1, "median_speed_km_per_s": 2.7, "median_lifetime_ps": 3.0, "percent_of_heat_capacity_that_carries_half_the_heat": 1.4}, "frequency_below_which_heat_is_carried_cm-1": {"50%": 64, "90%": 340}, "percent_of_heat_by_frequency_cm-1": {"0 to 50": 41, "50 to 100": 23, "100 to 150": 6, "150 to 200": 2, "200 to 250": 4, "250 to 300": 8, "300 to 350": 7, "350 to 400": 3, "400 to 450": 2, "over 450": 4}, "percent_of_heat_by_branch": {"1": 21, "2": 20, "3": 15, "4": 3, "5": 4, "6": 1, "7 to 33": 37}, "modes_that_carry_the_most_heat": [{"branch": 3, "at": "q = (1/11, 0, 1/3)", "equivalent_wavevectors": 8, "frequency_cm-1": 47, "speed_km_per_s": 5.0, "lifetime_ps": 8.0, "percent_of_heat": 4.3}, {"branch": 3, "at": "q = (1/11, 0, 0)", "equivalent_wavevectors": 4, "frequency_cm-1": 38, "speed_km_per_s": 4.9, "lifetime_ps": 11, "percent_of_heat": 3.7}, {"branch": 2, "at": "q = (1/11, 0, 1/3)", "equivalent_wavevectors": 8, "frequency_cm-1": 31, "speed_km_per_s": 3.4, "lifetime_ps": 14, "percent_of_heat": 3.4}, {"branch": 1, "at": "q = (1/11, 0, 0)", "equivalent_wavevectors": 4, "frequency_cm-1": 21, "speed_km_per_s": 2.9, "lifetime_ps": 27, "percent_of_heat": 3.0}, {"branch": 2, "at": "q = (1/11, 0, 0)", "equivalent_wavevectors": 4, "frequency_cm-1": 28, "speed_km_per_s": 3.6, "lifetime_ps": 15, "percent_of_heat": 2.7}, {"branch": 3, "at": "q = (0, 0, 1/3)", "equivalent_wavevectors": 2, "frequency_cm-1": 28, "speed_km_per_s": 5.4, "lifetime_ps": 20, "percent_of_heat": 2.5}, {"branch": 1, "at": "q = (1/11, 0, 1/3)", "equivalent_wavevectors": 8, "frequency_cm-1": 26, "speed_km_per_s": 2.7, "lifetime_ps": 14, "percent_of_heat": 2.2}, {"branch": 1, "at": "q = (0, 0, 1/3)", "equivalent_wavevectors": 2, "frequency_cm-1": 14, "speed_km_per_s": 2.8, "lifetime_ps": 58, "percent_of_heat": 1.8}], "heat_capacity_weighted_anharmonic_linewidth_percent_of_frequency": 6.3, "cubic_forces_at_classical_thermal_displacements_percent_of_harmonic": 21, "four_phonon_percent_of_heat_carrying_phonons_scattering": 17, "tunnelling_percent_of_conductivity": 20}, "structure": {"cell": {"a": 4.149, "c": 21.417}, "sites": [["Ba", "2a", 0, 0, 0], ["Ba", "4e", 0, 0, 0.1817], ["Sc", "4e", 0, 0, 0.3971], ["O", "4e", 0, 0, 0.3058], ["O", "8g", 0, 0.5, 0.0856]], "relaxed_in": "r²SCAN", "starting_structure": "a calculated one, made by putting other elements into a structure from the Materials Project or the Crystallography Open Database and relaxing it with the learned potential PET-OMat"}, "ground_state": {"method": "r²SCAN", "program": "dft", "energy_above_hull_meV_per_atom": 0, "magnetic_order": "none"}, "notes_on_the_results": {"notes": ["The conductivity would be 18% higher without four-phonon scattering, and 1% lower in the relaxation-time approximation.", "Our own correction for the longest sound waves, which phono3py's mesh samples poorly, gives 9% of the conductivity.", "Tunnelling isn't calculated again for the mean values without four-phonon scattering, with one isotope of each element and in grains, but is held at 0.48 W/(m K).", "By the fitted force constants, the lowest optical mode at Γ is 68 cm⁻¹, moving the atoms mostly perpendicular to c, with 82% of its kinetic energy on Ba (82% on Ba2) and 11% on Sc; and the lowest mode of the waves that double the cell, at the zone-boundary point q = (0, 0, 1), is 40 cm⁻¹, moving the atoms mostly perpendicular to c, with 69% of its kinetic energy on Ba (35% on Ba1 and 34% on Ba2), 16% on O (13% on O2) and 15% on Sc.", "At 600 K its phonons are strongly damped. Heat then also shifts their frequencies, which is left out, and can change the value by a third or more.", "A separate calculation of its harmonic spectrum, by frozen waves, found no imaginary mode at its own wavevectors."]}, "run_times": {"this_property": ["Drawing of randomly displaced supercells: 1 s on 4 vCPUs (AMD EPYC).", "r²SCAN single point, 48 runs: from 9 s (44 atoms, 3 k-points) to 25 s (44 atoms, 2×2×2 k-mesh) on 4 vCPUs (AMD EPYC), summing to 14 min.", "r²SCAN single point, 36 runs: from 8 s (55 atoms, 6 k-points) to 16 s (55 atoms, 2×2×2 k-mesh) on 16 vCPUs (AMD EPYC), summing to 6.8 min.", "r²SCAN DFPT permittivity and Born charges with their ground state (11 atoms, 100 k-points, further k-points of its own for the field's response): 34 s on 4 vCPUs (Intel Xeon Platinum 8488C).", "phono3py and FourPhonon, phonon Boltzmann transport with three-phonon scattering and randomly sampled four-phonon processes, after a fit of force constants to given forces (11 atoms, 726 three-phonon q-points): 3.2 min on 16 vCPUs (AMD EPYC).", "Together these used 3.7 vCPU-hours."]}}